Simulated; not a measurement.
{"formula": "CsBaCrCl6", "space_group": "P312", "property": "electric field gradients and quadrupole couplings", "method": {"name": "r²SCAN+U+rVV10 (U = 1 eV on Cr)", "program": "dft", "known_error": "In our tests on 74 crystals, none a known magnet or with a U, 83 quadrupole couplings lay typically 10% from the measured ones, but small ones can be far off, and in four salts with nearly degenerate d orbitals Fe's Mössbauer splittings were mostly 1.6 to 3 times too large."}, "notes": ["The gradients are for atoms at rest. Vzz is the tensor's principal value of largest size. A coupling is the size of eQVzz/h, for the isotope's tabulated quadrupole moment Q (Stone, IAEA, INDC(NDS)-0833, 2021).", "The gradients are those of the magnetic state, whose order, uneven filling of the orbitals or slight distortion can give a site a gradient or an asymmetry that the structure's symmetry forbids. Where it makes a site's atoms differ, the largest is given. An NQR line leaves out the hyperfine field of that order, which would split it.", "The remaining notes are on the crystal's structure and ground state.", "In our tests on five chlorides and bromides, the gap in r²SCAN with a U was up to 1.5 eV too narrow.", "r²SCAN+U+rVV10 can choose the wrong magnetic order, or give one to a crystal that really has none."], "caution": "The crystal's structure or ground state is in some doubt; see the notes after the results.", "values": {"sites": {"Cs": {"Vzz_1e21_V_per_m2": -2.68, "asymmetry": 0.0, "isotope": "133Cs", "quadrupole_coupling_size_MHz": 0.222, "highest_NQR_line_MHz": 0.048}, "Ba": {"Vzz_1e21_V_per_m2": 10.7, "asymmetry": 0.0, "isotope": "137Ba", "quadrupole_coupling_size_MHz": 61.2, "highest_NQR_line_MHz": 30.6}, "Cr": {"Vzz_1e21_V_per_m2": -0.22, "asymmetry": 0.0, "isotope": "53Cr", "quadrupole_coupling_size_MHz": 0.792, "highest_NQR_line_MHz": 0.396}, "Cl": {"Vzz_1e21_V_per_m2": 11.8, "asymmetry": 0.23, "Vzz_axis": "towards a neighbouring Cr", "isotope": "35Cl", "quadrupole_coupling_size_MHz": 23.4, "highest_NQR_line_MHz": 11.8}}}, "structure": {"cell": {"a": 7.262, "c": 6.954}, "sites": [["Cs", "1a", 0, 0, 0], ["Ba", "1d", "1/3", "2/3", 0.5], ["Cr", "1f", "2/3", "1/3", 0.5], ["Cl", "6l", 0.4037, 0.0686, 0.701]], "relaxed_in": "r²SCAN+U+rVV10 (U = 1 eV on Cr)", "starting_structure": "a calculated one from the Alexandria database"}, "ground_state": {"method": "r²SCAN+U+rVV10", "program": "dft", "energy_above_hull_meV_per_atom": 126, "magnetic_order": "ferromagnetic", "kind_of_order_is_decided_in_this_method": false}, "notes_on_the_results": {"notes": ["By Löwdin's projections, Cl's p orbital along the axis of Vzz holds 1.71 electrons, and the two across it 1.89 each on average. These counts move charge from anions to cations, so they compare only between sites with like neighbours, and to about 0.03 electron. In our tests an imbalance of under 0.2 electron followed the gradient poorly.", "The remaining notes are on the crystal's structure and ground state.", "The magnetic order is undecided, since the lowest states are too close to rank with confidence.", "The gap depends on the order: in r²SCAN+U+rVV10 and on the same k-points, another state, with opposed spins and no net moment, has a gap that is 0.09 eV wider."]}, "run_times": {"this_property": ["r²SCAN+U+rVV10 single point with electric field gradients (9 atoms, 150 k-points, spin-polarised): 20 s on 16 vCPUs (Intel Xeon).", "r²SCAN+U+rVV10 single point (9 atoms, 150 k-points, spin-polarised): 36 s on 16 vCPUs (Intel Xeon).", "Together these used 15 vCPU-minutes."]}}